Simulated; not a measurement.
{"material": "amorphous SiO₂/largely crystalline HfO₂ with an oxide layer of 75% Ga and 25% Ti", "family": "dipole layers between amorphous silica and largely crystalline hafnia", "design": {"dopant": "Ga", "codopant": "Ti", "share": 25}, "added_cations_1e14_per_cm2": {"Ga": 5.44, "Ti": 1.81}, "method": "Learned potentials made this structure. NEP89 quenched the two films, and PET-MAD relaxed them, and then, with every mass set to 25 u, melted the middle of the stack at 5000 K, held it at 3200 K for 4.5 ps, cooled it to 1400 K in 9 ps and then to 100 K, and relaxed it. r²SCAN at 500 eV (PAW, Γ point, dipole correction) then relaxed it for up to 12 steps, towards 0.12 eV/Å. Atoms tagged 0 stayed where the potentials put them, and those tagged 2 moved as one body. The undoped stacks' and crystalline oxides' values were calculated beforehand in the DFT code, with the same PAW files. A threshold shift is the vacuum step of a blank, which is the same stack with a layer of HfO₂, less this stack's.", "check_against_measurements": "This method missed its check: for six elements, differences between mean shifts were 0.32 V off, where 0.25 was allowed and predicting no change gives 0.44. That supports a large change's direction, and not its size. The other quantities are unchecked. No measured shift was compared for Ga. Measured with Ti alone, in other stacks: about +0.25 V for 1 nm of its oxide (Maeng et al., Applied Physics Letters 96, 082905, 2010).", "limits": "There is no silicon channel, gate metal or fixed charge, and the layer was put at the interface by hand. The potentials have no explicit long-range electrostatics. PET-MAD's energies favour large dipoles more than r²SCAN's do, so it probably exaggerates differences between layers. The slab's free faces can set its gap. The melt's height is fixed by an assumed volume for each oxide, which the added thickness mostly repeats.", "note": "This is one small glass. Its step scatters from glass to glass by 0.6 to 1.2 V, depending on the layer, so only the mean of many is a prediction. A state's shares are as the DFT code divides it among the atoms, and another division would give other shares.", "zero_of_the_shifts": "The blank only adds HfO₂ to HfO₂, which should shift nothing, yet its vacuum step lies 0.26 ± 0.05 V from that of the stack with no layer, for an unknown cause. So the zero of these shifts is unsure by about that much, and those from the blank were mostly more negative than the measured ones.", "threshold_shift_of_all_cells_V": {"mean": 0.077, "standard_error": 0.066, "cells": 128, "mean_from_the_stack_with_no_layer": 0.342}, "r2SCAN": {"vacuum_step_hafnia_less_silica_eV": -2.796, "slab_gap_eV": 3.405, "highest_filled_state_shares": {"O": 0.97, "Si": 0.03, "Hf": 0.0, "Ga": 0.0, "Ti": 0.0}, "lowest_empty_state_shares": {"O": 0.25, "Si": 0.01, "Hf": 0.02, "Ga": 0.03, "Ti": 0.69}, "threshold_shift_V": 1.457, "largest_force_left_eV_per_angstrom": 0.105, "dopants": {"Ga": {"effective_coordination_number": 4.05, "oxygen_bond_angstrom": 1.857, "share_of_its_oxygens_on_Si": 0.57, "share_of_its_oxygens_on_Hf": 0.61}, "Ti": {"effective_coordination_number": 3.97, "oxygen_bond_angstrom": 1.836, "share_of_its_oxygens_on_Si": 0.67, "share_of_its_oxygens_on_Hf": 0.33}}, "Si_O_Si_bridges": 39, "oxygens_on_one_Si": 20, "O_O_bonds": 0}, "structure_from_the_learned_potentials": {"cell_angstrom": [10.5, 10.5, 29.0], "elements": "O Si O O O O Si O O O Si O O O Si O O Si O Si O Si O O O Si O Si Si O Si Si O O O O Si O O O O O Si O O O O O Si Si Si Si O O O O O O O O Si O O Si Si Si O O Si O Si O Hf O O O Hf Hf Hf O O O Hf Hf O O O Hf Hf O O Hf O O O O Hf O O Hf Hf Hf O O O O O O Hf O Hf O O O O O Hf O Hf Hf O Hf O Hf O O O O O O Hf O Hf O O O O O Hf Hf O O O O O Ga O Ga O Ti O Ti O Ga O O O O O O O Ga O Ga Ga", "tags": "101011110110010110111010100010111101110000100001001010100100000101101100222222211122122112121111122112221122211121212121212121212211221212111211111111111111111111111", "positions_angstrom": [[7.27, 10.128, 15.453], [9.276, 6.598, 8.928], [1.161, 10.119, 9.888], [2.996, 5.014, 5.211], [6.994, 1.39, 11.44], [8.822, 8.424, 12.883], [8.061, 0.985, 14.97], [9.695, 5.905, 13.21], [1.563, 6.036, 6.942], [8.83, 6.3, 10.423], [0.181, 0.346, 10.948], [9.256, 2.443, 7.496], [2.486, 1.594, 8.935], [9.567, 9.245, 16.042], [8.118, 1.306, 7.384], [8.925, 2.951, 10.268], [1.714, 6.679, 12.432], [5.619, 5.34, 8.482], [3.076, 0.754, 11.337], [2.644, 0.288, 9.861], [6.074, 3.614, 12.209], [3.418, 9.474, 7.465], [2.407, 1.214, 14.055], [8.483, 7.932, 8.41], [4.84, 1.344, 13.052], [4.455, 5.193, 5.914], [5.246, 6.572, 5.552], [1.819, 4.564, 6.278], [4.149, 4.091, 16.34], [4.248, 5.209, 7.572], [3.435, 0.547, 12.91], [0.054, 3.266, 10.327], [7.087, 1.934, 14.076], [0.446, 4.526, 11.288], [0.328, 7.123, 8.874], [6.728, 6.194, 12.308], [7.984, 8.819, 16.138], [1.48, 4.561, 13.748], [0.644, 3.569, 8.783], [4.739, 2.2, 7.628], [10.146, 8.079, 6.5], [4.772, 8.794, 6.889], [0.654, 5.465, 12.586], [6.522, 4.073, 7.963], [7.016, 1.912, 6.35], [3.622, 9.763, 9.068], [6.17, 6.789, 8.01], [9.143, 0.319, 10.453], [5.922, 2.996, 6.872], [5.887, 7.631, 6.636], [8.066, 1.53, 10.247], [8.675, 8.676, 6.984], [2.697, 5.09, 16.178], [8.685, 10.321, 7.033], [0.628, 1.926, 11.027], [0.257, 4.085, 6.175], [2.465, 3.141, 6.8], [10.413, 5.698, 16.138], [2.119, 8.528, 7.318], [7.323, 1.287, 8.799], [10.026, 3.853, 7.629], [3.101, 0.407, 6.732], [5.366, 3.873, 5.612], [5.732, 5.11, 11.691], [0.922, 7.451, 7.381], [6.227, 2.086, 12.695], [5.72, 3.213, 16.675], [9.201, 5.213, 8.029], [2.181, 1.596, 15.622], [5.557, 5.222, 10.072], [3.167, 1.871, 7.48], [7.318, 8.254, 6.146], [9.628, 2.37, 22.259], [8.273, 9.374, 23.72], [3.022, 5.87, 23.73], [8.273, 5.87, 23.721], [9.641, 5.869, 22.253], [6.971, 4.118, 23.359], [9.64, 9.371, 22.251], [7.044, 6.161, 19.239], [4.123, 9.416, 20.169], [4.107, 0.565, 18.23], [1.726, 7.62, 23.36], [6.978, 7.621, 23.351], [9.473, 5.887, 19.974], [8.214, 0.634, 21.77], [5.823, 2.372, 23.788], [10.223, 2.431, 17.889], [8.236, 7.793, 19.54], [2.964, 4.113, 21.779], [4.786, 8.931, 16.541], [1.718, 0.622, 23.367], [6.236, 3.79, 19.318], [7.406, 8.717, 17.675], [7.864, 7.395, 15.424], [3.777, 3.898, 18.12], [5.484, 9.481, 18.377], [0.57, 2.37, 23.789], [5.493, 4.118, 21.975], [5.196, 2.304, 18.421], [2.493, 4.01, 19.632], [4.388, 5.871, 22.257], [0.245, 4.118, 21.976], [5.833, 5.876, 23.779], [0.827, 2.615, 15.985], [1.943, 7.569, 17.5], [2.977, 7.622, 21.775], [5.492, 0.624, 21.975], [4.376, 2.372, 22.266], [9.109, 2.401, 19.904], [2.746, 0.582, 19.704], [4.108, 5.677, 20.164], [5.834, 9.369, 23.781], [1.474, 2.083, 19.291], [5.503, 7.622, 21.963], [0.796, 4.155, 18.328], [6.971, 0.623, 23.358], [6.9, 9.292, 19.957], [4.388, 9.372, 22.259], [0.561, 9.416, 17.369], [3.014, 2.373, 23.748], [2.885, 7.715, 19.673], [8.215, 4.111, 21.771], [8.103, 4.34, 19.646], [0.581, 5.874, 23.784], [4.984, 5.632, 16.914], [3.022, 9.373, 23.731], [3.977, 2.369, 20.158], [0.244, 0.625, 21.976], [2.963, 0.634, 21.78], [3.809, 7.275, 16.494], [3.479, 7.06, 14.494], [1.72, 4.118, 23.366], [8.265, 2.372, 23.739], [1.677, 9.412, 19.251], [0.255, 7.621, 21.966], [1.736, 0.317, 16.543], [8.228, 7.623, 21.766], [8.296, 0.413, 19.666], [0.398, 6.149, 18.154], [9.445, 9.361, 20.225], [0.58, 9.368, 23.782], [1.716, 6.028, 19.685], [9.838, 7.812, 18.21], [3.501, 9.463, 13.13], [1.11, 4.412, 15.586], [8.477, 1.906, 16.28], [8.37, 6.87, 12.056], [4.532, 7.544, 18.555], [3.368, 5.35, 13.758], [9.871, 0.443, 18.217], [10.027, 9.43, 13.73], [0.954, 8.577, 14.55], [2.312, 8.167, 13.426], [4.203, 5.396, 12.212], [4.483, 4.344, 14.685], [7.94, 4.538, 14.909], [8.709, 3.913, 17.777], [6.668, 0.92, 18.553], [9.36, 0.609, 14.122], [3.401, 2.515, 16.129], [5.342, 5.602, 18.787], [0.489, 10.067, 12.32], [8.917, 6.003, 14.988], [7.509, 3.511, 16.246]]}, "structure_after_r2SCAN": {"cell_angstrom": [10.5, 10.5, 29.0], "elements": "O Si O O O O Si O O O Si O O O Si O O Si O Si O Si O O O Si O Si Si O Si Si O O O O Si O O O O O Si O O O O O Si Si Si Si O O O O O O O O Si O O Si Si Si O O Si O Si O Hf O O O Hf Hf Hf O O O Hf Hf O O O Hf Hf O O Hf O O O O Hf O O Hf Hf Hf O O O O O O Hf O Hf O O O O O Hf O Hf Hf O Hf O Hf O O O O O O Hf O Hf O O O O O Hf Hf O O O O O Ga O Ga O Ti O Ti O Ga O O O O O O O Ga O Ga Ga", "tags": "101011110110010110111010100010111101110000100001001010100100000101101100222222211122122112121111122112221122211121212121212121212211221212111211111111111111111111111", "positions_angstrom": [[6.983, 9.941, 15.188], [9.276, 6.598, 8.928], [1.098, 10.114, 9.844], [2.996, 5.014, 5.211], [6.91, 1.356, 11.398], [8.691, 8.362, 12.838], [7.841, 0.783, 14.805], [9.45, 5.814, 13.094], [1.563, 6.036, 6.942], [8.765, 6.3, 10.403], [0.15, 0.306, 10.959], [9.256, 2.443, 7.496], [2.486, 1.594, 8.935], [9.237, 8.985, 15.729], [8.118, 1.306, 7.384], [8.89, 2.906, 10.266], [1.336, 6.816, 12.338], [5.619, 5.34, 8.482], [2.98, 0.675, 11.316], [2.592, 0.259, 9.818], [5.908, 3.554, 12.15], [3.418, 9.474, 7.465], [2.297, 1.068, 13.982], [8.483, 7.932, 8.41], [4.742, 1.221, 12.996], [4.455, 5.193, 5.914], [5.246, 6.572, 5.552], [1.819, 4.564, 6.278], [4.006, 3.855, 16.087], [4.248, 5.209, 7.572], [3.348, 0.42, 12.862], [0.014, 3.223, 10.295], [6.931, 1.851, 14.004], [0.347, 4.54, 11.18], [0.328, 7.123, 8.874], [6.54, 6.151, 12.314], [7.648, 8.593, 15.847], [1.263, 4.55, 13.579], [0.644, 3.569, 8.783], [4.739, 2.2, 7.628], [10.146, 8.079, 6.5], [4.772, 8.794, 6.889], [0.429, 5.496, 12.461], [6.522, 4.073, 7.963], [7.016, 1.912, 6.35], [3.622, 9.763, 9.068], [6.17, 6.789, 8.01], [9.098, 0.283, 10.515], [5.922, 2.996, 6.872], [5.887, 7.631, 6.636], [8.034, 1.493, 10.252], [8.675, 8.676, 6.984], [2.553, 4.827, 15.86], [8.685, 10.321, 7.033], [0.586, 1.896, 11.042], [0.257, 4.085, 6.175], [2.465, 3.141, 6.8], [10.169, 5.512, 15.931], [2.119, 8.528, 7.318], [7.323, 1.287, 8.799], [10.026, 3.853, 7.629], [3.101, 0.407, 6.732], [5.366, 3.873, 5.612], [5.572, 5.059, 11.658], [0.922, 7.451, 7.381], [6.084, 2.028, 12.615], [5.537, 2.966, 16.426], [9.201, 5.213, 8.029], [1.972, 1.406, 15.524], [5.496, 5.21, 10.056], [3.167, 1.871, 7.48], [7.318, 8.254, 6.146], [9.265, 2.032, 21.963], [7.91, 9.036, 23.424], [2.659, 5.532, 23.433], [7.91, 5.532, 23.425], [9.278, 5.531, 21.956], [6.608, 3.779, 23.062], [9.278, 9.033, 21.954], [6.736, 5.814, 18.952], [3.761, 9.089, 19.89], [3.761, 0.211, 17.956], [1.363, 7.282, 23.063], [6.615, 7.282, 23.054], [9.146, 5.558, 19.696], [7.851, 0.296, 21.473], [5.46, 2.034, 23.491], [10.008, 2.07, 17.619], [7.911, 7.484, 19.219], [2.602, 3.774, 21.482], [4.525, 8.642, 16.305], [1.355, 0.284, 23.07], [5.937, 3.403, 19.029], [7.134, 8.512, 17.408], [7.491, 7.154, 15.18], [3.603, 3.775, 17.9], [5.162, 9.184, 18.139], [0.208, 2.032, 23.493], [5.13, 3.78, 21.678], [4.818, 1.957, 18.062], [2.219, 3.718, 19.353], [4.026, 5.532, 21.961], [-0.118, 3.78, 21.68], [5.47, 5.537, 23.483], [0.632, 2.434, 15.695], [1.684, 7.179, 17.283], [2.614, 7.284, 21.479], [5.129, 0.286, 21.678], [4.013, 2.034, 21.97], [8.793, 2.061, 19.612], [2.369, 0.242, 19.393], [3.79, 5.37, 19.9], [5.471, 9.031, 23.484], [1.14, 1.807, 19.087], [5.14, 7.284, 21.667], [0.673, 3.844, 17.924], [6.608, 0.285, 23.062], [6.57, 8.947, 19.686], [4.025, 9.034, 21.962], [0.356, 8.998, 16.928], [2.651, 2.035, 23.451], [2.554, 7.379, 19.369], [7.852, 3.773, 21.474], [7.764, 3.978, 19.363], [0.218, 5.536, 23.487], [4.831, 5.374, 16.596], [2.659, 9.035, 23.435], [3.646, 2.041, 19.833], [-0.118, 0.286, 21.679], [2.6, 0.296, 21.484], [3.572, 6.969, 16.286], [3.268, 6.842, 14.296], [1.357, 3.779, 23.069], [7.902, 2.034, 23.442], [1.356, 9.071, 18.915], [-0.108, 7.283, 21.67], [1.409, 0.217, 16.493], [7.865, 7.284, 21.469], [7.999, 0.086, 19.316], [-0.005, 5.776, 18.008], [9.101, 9.022, 19.935], [0.218, 9.03, 23.486], [1.369, 5.694, 19.482], [9.541, 7.519, 17.891], [3.396, 9.338, 13.098], [0.874, 4.243, 15.404], [8.273, 1.643, 16.152], [8.164, 6.835, 11.984], [4.248, 7.208, 18.316], [3.169, 5.105, 13.626], [9.584, 0.105, 17.933], [9.899, 9.323, 13.681], [0.905, 8.572, 14.729], [2.146, 8.107, 13.399], [4.002, 5.302, 12.09], [4.28, 3.966, 14.421], [7.773, 4.299, 14.706], [8.56, 3.696, 17.545], [6.304, 0.606, 18.288], [9.168, 0.473, 13.967], [3.245, 2.219, 16.15], [5.034, 5.226, 18.518], [0.455, 9.96, 12.315], [8.644, 5.814, 14.821], [7.316, 3.267, 16.02]]}, "run_times": ["melt and quench of 2 cells with the learned potential PET-MAD, 64 runs (165 atoms): 2,139 to 5,651 s each on 4 vCPUs (AMD EPYC, Intel Xeon).", "r²SCAN relaxation, 128 runs (165 atoms): 107 to 778 s each on 16 vCPUs (AMD EPYC, Intel Xeon).", "HSE06 single point, 4 runs (165 atoms): 545 to 797 s each on 16 vCPUs (AMD EPYC)."]}